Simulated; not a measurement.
{"formula": "Ti5Ga2Sb2", "space_group": "Cmce", "property": "orbital make-up of the electronic states", "method": {"name": "r²SCAN, with Löwdin's projections of the states", "program": "our DFT code", "known_error": "In our tests on 61 crystals, our DFT code and VASP agreed within 0.05 eV on a centre and 1 point on a share nine times in ten, but another choice of orbitals often changes a share by 10 to 60% of itself, and typically moves a centre by 0.1 eV, or by 0.3 for an early metal's d and 0.7 for a metal's p."}, "notes": ["Our DFT code projects the states on free atoms' orbitals, made orthogonal by Löwdin's method, and our own script averages over energy, so counts and shares are approximate.", "A shell's centre is the mean energy of the middle 80% of its filled states, over all its element's atoms, and its marks are the means around their 10% and 90% points. Its count includes its share of the bonds, so a formally empty shell has one too.", "Energies are from the Fermi level, and states are counted down to −17 eV. A shell may have gaps between its marks, so its centre is a mean and needn't be a level. Weight in a distant band can pull a mark far out, and the centre too.", "Densities of states are of both spins, and are converged to about 5%, except beside narrow peaks and in dips. Those at the Fermi level are averaged over about 0.1 eV, so beside a steep edge they take in its tail.", "The rest of the states lies in shells that aren't named, such as most elements' outer s, or in no orbital, as between the atoms. Most metals' empty p shells aren't projected on, so their neighbours' counts and shares take in part of that weight.", "These states are calculated without spin–orbit coupling, which would split Sb 5p."], "caution": "The crystal's structure or ground state is in some doubt; see the notes after the results.", "structure": {"cell": {"a": 13.484, "b": 7.003, "c": 6.934}, "sites": [["Ti", "4a", 0, 0, 0], ["Ti", "16g", 0.1252, 0.1646, 0.3314], ["Ga", "8f", 0, 0.1324, 0.6302], ["Sb", "8d", 0.2071, 0, 0]], "relaxed_in": "r²SCAN", "starting_structure": "a calculated one from the Alexandria database"}, "values": {"filled_shells": {"Ti 3d": {"electrons_per_atom": 2.9, "centre_eV": -1.49, "lower_mark_eV": -4.6, "upper_mark_eV": -0.2}, "Ga 4s": {"electrons_per_atom": 1.2, "centre_eV": -6.83, "lower_mark_eV": -8.3, "upper_mark_eV": -3.9}, "Ga 4p": {"electrons_per_atom": 2.6, "centre_eV": -2.5, "lower_mark_eV": -6.1, "upper_mark_eV": -1.1}, "Sb 5s": {"electrons_per_atom": 1.6, "centre_eV": -10.02, "lower_mark_eV": -11.0, "upper_mark_eV": -6.9}, "Sb 5p": {"electrons_per_atom": 3.7, "centre_eV": -3.35, "lower_mark_eV": -5.1, "upper_mark_eV": -1.5}}, "states_at_the_fermi_level_per_eV_per_atom": 0.67, "mean_states_per_eV_per_atom_in_ranges_from_the_fermi_level": {"−1.5 to 0 eV": 0.82, "−0.3 to 0 eV": 0.91, "0 to 0.3 eV": 0.6, "0 to 1.5 eV": 0.92}, "shares_at_the_fermi_level_percent": {"Ti 3d": 89, "Sb 5p": 3, "Ga 4p": 3, "the rest": 5}, "states_at_the_fermi_level_per_eV_per_atom_of_its_element": {"Ti 3d": 1.08, "Ga 4s": 0.005, "Ga 4p": 0.082, "Sb 5s": 0.007, "Sb 5p": 0.091}}, "ground_state": {"method": "r²SCAN", "program": "our DFT code", "energy_above_hull_meV_per_atom": 31, "magnetic_order": "antiferromagnetic", "kind_of_order_is_decided_in_this_method": false}, "notes_on_the_results": {"notes": ["Within 1.5 eV of the Fermi level the density of states, per eV and atom and averaged over about 0.1 eV, is highest (1.43) at +1.35 eV. Within 1.5 eV of the Fermi level it is lowest (0.31) at −0.85 eV.", "The remaining notes are on the crystal's structure and ground state.", "The magnetic order is undecided, since the lowest states are too close to rank with confidence. DFT often gives a metal weak moments that the real one lacks, so this one's may not be real."]}, "run_times": {"this_property": ["Our DFT code, r²SCAN single point with density of states (18 atoms, 180 k-points, 1,210-point k-mesh for the density of states, spin-polarised): 11 min on 16 vCPUs (Intel Xeon)."]}}